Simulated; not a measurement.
{"formula": "CrI2·2H2O", "space_group": "C2/m", "property": "relaxed structure and formation energy", "method": {"name": "r²SCAN+U+rVV10 (U = 1 eV on Cr)", "program": "dft", "known_error": "On molecular and organic crystals with hydrogen in our tests, none with a Hubbard U, it put 14 formation energies 0.1 eV per atom below their measured enthalpies, and made volumes 5% too small, on average. Its competing phases and elements may have used any of our builds. Put on one zero, their energies agreed within 0.13 meV per atom in nine of ten, but about one magnetic run in fifty ended in another state."}, "notes": ["DFT took every step of the relaxation. No distortion of lower symmetry was looked for, except any that an order of spins or orbitals brings, so the crystal may be unstable against one.", "The values with spin–orbit coupling rest on a further run, with no atom moved and the spins started along c. All the others leave it out.", "The hull is built from a list of measured and predicted phases of these elements, in the same method. Most of those were relaxed by a learned potential and then loosely by DFT, which in a few left the potential's cell as it was.", "The energies of the metals with a U, and of O₂, F₂ and Cl₂, each have a shift that is fitted to measured formation enthalpies.", "The formation energy leaves out zero-point energy, which matters with so much hydrogen.", "Our list of phases has no other structure of this formula, so none was compared.", "In our tests on oxides, the gap in r²SCAN with a U missed measured ones by 0.5 eV on average, and was about as often too wide as too narrow.", "r²SCAN+U+rVV10 can choose the wrong magnetic order, or give one to a crystal that really has none."], "caution": "Some of these results are doubtful; see the notes after them.", "values": {"formation_energy_eV_per_atom": -0.933, "energy_above_hull_meV_per_atom": 12, "band_gap_eV": 1.18, "gap_is_direct": false, "least_direct_gap_eV": 1.32, "density_g_per_cm3": 3.73, "volume_Å3_per_atom": 16.91, "magnetic_order": "ferromagnetic", "kind_of_order_is_decided_in_this_method": true, "net_moment_μB_per_formula_unit": 4.0, "formation_energy_with_spin_orbit_eV_per_atom": -0.927, "band_gap_with_spin_orbit_eV": 1.16, "dimensions_of_bonding": 1, "is_polar": false, "nearest_neighbours_Å": {"O–H": 0.98, "Cr–O": 2.02, "H–I": 2.53}, "neighbours": {"Cr": "2 O at 2.02 Å (180° apart) and 4 I (2 at 2.86 and 2 at 3.03 Å) [CrO₂I₄ octahedron]", "O": "2 H at 0.98 Å (108° apart) and 1 Cr at 2.02 Å", "H": "1 O at 0.98 Å, facing 1 I at 2.53 Å (O–H···I 169°)", "I": "2 H at 2.53 Å (bonded to other atoms) and 2 Cr at 2.86 and 3.03 Å (Cr–I–Cr 91°)"}, "lowest_mixture_of_other_formulas": [{"formula": "Cr(OH)3", "space_group": "R-3", "share_of_atoms": 0.324, "formation_energy_eV_per_atom": -1.58, "structure_is_by_analogy": true}, {"formula": "(H3O)I·2H2O", "space_group": "Cc", "share_of_atoms": 0.306, "formation_energy_eV_per_atom": -0.937, "structure_is_by_analogy": true}, {"formula": "CrI3", "space_group": "P3_112", "share_of_atoms": 0.259, "formation_energy_eV_per_atom": -0.566, "structure_is_from": "the Materials Project"}, {"formula": "H2", "share_of_atoms": 0.111}], "energy_above_that_mixture_meV_per_atom": 12}, "structure": {"cell": {"a": 8.204, "b": 8.887, "c": 4.204, "beta": 96.64}, "sites": [["Cr", "2a", 0, 0, 0], ["O", "4g", 0, 0.2274, 0], ["H", "8j", 0.0752, 0.292, 0.1357], ["I", "4i", 0.2531, 0, 0.5841]], "relaxed_in": "r²SCAN+U+rVV10 (U = 1 eV on Cr)", "before_relaxation": {"source": "a calculated one from the Alexandria database", "space_group": "C2/m", "cell": {"a": 9.477, "b": 8.987, "c": 4.347, "beta": 106.6}, "sites": [["Cr", "2a", 0, 0, 0], ["O", "4g", 0, 0.2295, 0], ["H", "8j", 0.086, 0.2943, 0.0925], ["I", "4i", 0.2302, 0, 0.6901]]}}, "notes_on_the_results": {"notes": ["The crystal's relaxation moved far from the starting structure.", "Through its 2 O and 4 I, Cr shares edges with 2 Cr.", "The strongest bonds, judged by their lengths, form chains, and the shortest contact between those is H–I at 2.53 Å. Between atoms other than H it is O–I at 3.49 Å.", "The formation energy is relative to Cr's fitted energy, O₂'s fitted energy, H₂ molecules and solid I₂.", "Occupations of the d shells' natural orbitals, out of 1 for each spin, with U = 1 eV on Cr: Cr, majority 0.99 × 3, 0.98, 0.25 and minority 0.15, 0.10, 0.05, 0.03, 0.02.", "The electrons with a U may settle in several states, and this is the lowest that a search found in this cell.", "The band gap is indirect, from a point near k = (0.25, 0, 0) to a point near k = (0.28, 0, 0.45). Both edges of the gap belong to the majority spin. The least direct gap within one spin lies at the zone-boundary point k = (0, 1, 0). Here k is in the reciprocal axes of the conventional cell."]}, "run_times": {"relaxation_and_ground_state": ["The learned potential PET-OMat, first guess at the structure, which DFT may not use (9 atoms): 8 s on 4 vCPUs (Intel Xeon).", "r²SCAN+U+rVV10 single point, 25 runs (spin-polarised): from 11 s (9 atoms, 48 k-points, light settings) to 32 s (18 atoms, 24 k-points, light settings) on 4 vCPUs (Intel Xeon), summing to 7.5 min.", "r²SCAN+U+rVV10 single point, 9 runs (spin-polarised, light settings): from 5 s (18 atoms, 24 k-points) to 23 s (36 atoms, 20 k-points) on 16 vCPUs (Intel Xeon), summing to 1.7 min.", "r²SCAN+U+rVV10 search for the lowest filling of the orbitals, 4 runs (9 atoms, spin-polarised, light settings): from 19 s (18 k-points) to 26 s (24 k-points) on 4 vCPUs (Intel Xeon), summing to 88 s.", "r²SCAN+U+rVV10 relaxation, 14 runs (spin-polarised): from 6 s (18 atoms, 45 k-points, 2 steps) to 2.4 min (36 atoms, 80 k-points, 2 steps) on 16 vCPUs, summing to 8.9 min.", "r²SCAN+U+rVV10 single point with band energies, 3 runs (9 atoms, 320 k-points, spin-polarised): from 8 s (bands at 48 k-points) to 25 s (bands at 30 k-points) on 16 vCPUs, summing to 51 s.", "r²SCAN+U+rVV10 single point with band energies (9 atoms, 40 k-points, bands at 16 k-points, spin-polarised): 17 s on 4 vCPUs (Intel Xeon).", "r²SCAN+U+rVV10+SOC single point with band energies (9 atoms, 40 k-points, bands at 16 k-points): 13 s on 16 vCPUs (Intel Xeon).", "Together these used 3.7 vCPU-hours."]}}